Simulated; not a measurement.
{"formula": "Pa2N2Po", "space_group": "I4/mmm", "property": "band gap", "method": {"name": "HSE06, without phonons or spin–orbit coupling", "program": "dft", "known_error": "In our tests HSE06 left no gap in two magnets that are measured to have one of about 1 eV or more."}, "notes": ["The calculation keeps the crystal's symmetry, so it could miss a gap that needs orbitals or charges to order, or atoms to pair.", "The remaining notes are on the crystal's structure and ground state.", "Nearly all the compounds of Po from which the hull is built are copies of like elements' compounds, so a missing competing phase is likelier than usual.", "Few compounds of Pa have been made, so a missing competing phase is likelier than usual.", "A partly filled 5f shell has several states in r²SCAN, and a calculation can end in one that is up to 0.1 eV per atom above the lowest, with another gap and another ranking of the magnetic orders. In our tests, r²SCAN's volumes for metals with moments on uranium, plutonium or americium ran from 6% too small to 15% too large.", "The ground state's moments on protactinium are the spins alone, without the orbital moments that spin–orbit coupling brings. The real moments on protactinium, and their order, may be quite different, and in many such metals they vanish.", "DFT can miss strong correlation in the 5f bands of protactinium, so the real states at the Fermi level may be quite different.", "r²SCAN can give a metal moments that are too large, or that the real one lacks, and can choose the wrong order."], "caution": "Some of these results are doubtful; see the notes after them.", "structure": {"cell": {"a": 3.984, "c": 12.865}, "sites": [["Pa", "4e", 0, 0, 0.34], ["N", "4d", 0, 0.5, 0.25], ["Po", "2a", 0, 0, 0]], "relaxed_in": "r²SCAN", "starting_structure": "a calculated one, made by putting other elements into a structure from the Materials Project or the Crystallography Open Database, with its cell estimated from like compounds, by learned potentials and a fit to DFT's volumes"}, "values": {"band_gap_eV": 0.0, "sizes_of_the_largest_moments_within_atomic_spheres_μB": {"Pa": 0.69}}, "ground_state": {"method": "r²SCAN", "program": "dft", "energy_above_hull_meV_per_atom": 0, "band_gap_eV": 0.0, "band_gap_with_spin_orbit_eV": 0.0, "magnetic_order": "ferromagnetic", "kind_of_order_is_decided_in_this_method": false}, "notes_on_the_results": {"notes": ["It isn't counted as a half-metal in HSE06: the minority spin has a gap of 1.98 eV, but the Fermi level lies at or beyond its upper edge.", "HSE06's state is the lower of two that were found with the d or f orbitals filled differently, by 38 meV per atom.", "The remaining notes are on the crystal's structure and ground state.", "The magnetic order is undecided, since the lowest states are too close to rank with confidence.", "Spin–orbit coupling takes the ground state's density of states at the Fermi level from 0.83 to 1.10 per eV per atom. So large a change may come from a sharp peak, and is then unreliable."]}, "run_times": {"this_property": ["HSE06 single point with band energies, 4 runs (5 atoms, 147 k-points, bands at 12 k-points, spin-polarised): 2.8 to 8.3 min each on 16 vCPUs, summing to 26 min.", "PBEsol+U single point, 3 runs (5 atoms, 32 k-points, spin-polarised): 3 s each on 4 vCPUs (AMD EPYC), summing to 9 s.", "PBEsol+U search for the lowest filling of the orbitals (5 atoms, 32 k-points, spin-polarised, light settings): 10 s on 4 vCPUs (AMD EPYC).", "Together these used 6.8 vCPU-hours."]}}